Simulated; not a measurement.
{"formula": "Bi2Sn3Te2S4", "space_group": "R-3m", "property": "refractive index and optical absorption", "method": {"name": "r²SCAN+rVV10 by independent particles, moved to HSE06's gap, without excitons, local fields, phonons or spin–orbit coupling", "program": "dft"}, "notes": ["Coordinates of k are in the reciprocal axes of the conventional cell.", "The remaining notes are on the crystal's structure and ground state.", "Without spin–orbit coupling, the gap in r²SCAN+rVV10 of a compound of Pb, Bi or Po can be far wider than the real one, as it is in PbTe and Bi₂Te₃."], "caution": "Some of these results are doubtful; see the notes after them.", "structure": {"cell": {"a": 4.175, "c": 60.435}, "sites": [["Bi", "6c", 0, 0, 0.4437], ["Sn", "3a", 0, 0, 0], ["Sn", "6c", 0, 0, 0.2792], ["Te", "6c", 0, 0, 0.193], ["S", "6c", 0, 0, 0.0806], ["S", "6c", 0, 0, 0.3603]], "relaxed_in": "r²SCAN+rVV10", "starting_structure": "a calculated one, made by putting other elements into a structure from the Materials Project or the Crystallography Open Database and relaxing it with the learned potential PET-OMat"}, "values": {"refractive_index_at_589_nm": null, "onset_of_direct_absorption_at_1_per_μm_eV": null}, "ground_state": {"method": "r²SCAN+rVV10", "program": "dft", "energy_above_hull_meV_per_atom": 55, "magnetic_order": "none"}, "notes_on_the_results": {"notes": ["The unshifted direct gap is under 0.15 eV. The dipoles grow as one over that gap, and a shift doesn't shrink them, so the absorption near the edge can be far too high. So none of the figures in these notes is given as a value.", "Optical spectrum by independent particles, in the DFT code with r²SCAN+rVV10, without excitons, local fields, phonons or spin–orbit coupling. Every transition is moved up by 0.17 eV, which makes the least direct gap 0.26 eV, as in HSE06. That is also its band gap.", "The transition across r²SCAN+rVV10's least direct gap, at the zone-boundary point k = (0, 0, 1.5), is weak: its Kane energy 2|p|²/m is 0.65 eV, as a mean over polarisations (0.00 across c and 2.0 along c). The first one at that point whose mean Kane energy is 1 eV or more lies 1.04 eV higher.", "Averaged over polarisations, absorption reaches 1 per μm (10⁴ cm⁻¹) at 0.71 eV, which is 0.45 eV above the band gap of 0.26 eV, and 10 per μm at 1.25 eV. At 589 nm (2.10 eV) it is 55 per μm. Direct absorption that is under 1 per μm, but can still matter in a thick piece, begins at the least direct gap of 0.26 eV.", "Some polarisation reaches 1 per μm at 0.31 eV, but from 0.40 to 0.62 eV none does, and only at 0.72 eV do they all. So no spread is given. By axis, it is first reached at 0.72 eV across c and 0.31 eV along c. In between, the strongest absorption falls back to 0.94 per μm, at 0.50 eV.", "Up to 7 eV, the mean ε₂ has a peak of 31 at 2.3 eV.", "With the ions held, the mean permittivity is 22.63 in the static limit, for a long-wave index of 4.76 and a birefringence of 0.067. At 589 nm the mean refractive index is 5.57 (5.68 across c and 5.35 along c), with a birefringence of 0.337. That photon's energy lies above the direct gap, so the index there is the real part of a complex one, and can change fast with the wavelength. The mean index doesn't rise from 656 nm to 486, where it is 5.73 and 4.51, so it has no Abbe number.", "Sunlight (AM1.5G) offers 69.0 mA/cm² above the band gap of 0.26 eV, of which a film 500 nm thick on a mirror, with no reflection at its front, absorbs 62.7. With only the radiative loss of a perfect absorber with that gap, the film's efficiency would be 3.0%.", "The shift exceeds the gap that it corrects, so the strength of the absorption near the edge is uncertain. Local fields would lower the index and the absorption most for light polarised perpendicular to its layers. With Bi, spin–orbit coupling could lower the edge by anything from almost nothing to about 1.2 eV, depending on which states form it. If p, d or f levels of Bi and Te form a band edge, spin–orbit coupling mixes them, which can brighten a weak or forbidden transition, though not one that parity forbids, and can shrink the spread between polarisations."], "on_the_method": {"known_error": "Our tests don't cover a spectrum that fails its checks."}}, "run_times": {"this_property": ["HSE06 single point with band energies, 3 runs (11 atoms, 49 k-points): from 21 s (bands at 3 k-points) to 35 s (bands at 4 k-points) on 16 vCPUs (AMD EPYC), summing to 78 s.", "r²SCAN+rVV10 single point with independent-particle optics, 2 runs (11 atoms, 169 k-points): 31 s (1 k-point for the optics, 15 empty bands) and 10 min (55 empty bands) on 4 vCPUs (AMD EPYC).", "Together these used 63 vCPU-minutes."]}}